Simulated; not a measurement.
{"formula": "ScPSe3S", "space_group": "P-1", "property": "Bader charges", "method": {"name": "r²SCAN+rVV10, with Bader's analysis of the density", "program": "our DFT code", "known_error": "In our tests on over 100 crystals, our DFT code's and VASP's mean charges of an element differed by 0.01 e in the median, and by about 0.3 e at most, in perchlorates, where our DFT code's match a calculation with all the electrons."}, "notes": ["A Bader charge is not an oxidation state: in a salt it's usually smaller, and in an alloy it also counts how the atoms share the space.", "Our own script averages the atoms' charges, and gives any maximum of the density on a bond between two like atoms of a non-metal or metalloid to those atoms.", "The remaining notes are on the crystal's structure and ground state.", "The gap in r²SCAN+rVV10 is typically 20 to 30% too narrow, by our tests."], "caution": "The crystal's structure or ground state is in some doubt; see the notes after the results.", "values": {"mean_charges_e": {"Sc": 1.8, "P": 0.83, "Se": -0.6, "S": -0.84}, "mean_basin_volumes_Å3": {"Sc": 11.1, "P": 13.1, "Se": 30.6, "S": 30.3}}, "structure": {"cell": {"a": 6.424, "b": 6.786, "c": 6.842, "alpha": 82.55, "beta": 88.5, "gamma": 81.86}, "sites": [["Sc", "2i", 0.2057, 0.193, 0.0664], ["P", "2i", 0.3141, 0.7735, 0.8087], ["Se", "2i", 0.0792, 0.0462, 0.7369], ["Se", "2i", 0.1104, 0.5446, 0.7695], ["Se", "2i", 0.4046, 0.7761, 0.1189], ["S", "2i", 0.4224, 0.2469, 0.3578]], "relaxed_in": "r²SCAN+rVV10", "starting_structure": "a calculated one from the Open Quantum Materials Database"}, "ground_state": {"method": "r²SCAN+rVV10", "program": "our DFT code", "energy_above_hull_meV_per_atom": 8, "magnetic_order": "none"}, "notes_on_the_results": {"notes": ["The remaining notes are on the crystal's structure and ground state.", "Another structure of this formula, one from OQMD in space group P-1 too but with its atoms arranged differently, lies 6 meV per atom below the crystal."]}, "run_times": {"this_property": ["Our DFT code, r²SCAN+rVV10 single point with Bader charges (12 atoms, 144 k-points): 16 s on 16 vCPUs (AMD EPYC)."]}}